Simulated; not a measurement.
{"reaction": "Sr(C5Me5)2 + HF → Sr(C5Me5)F + C5Me5H", "what": "Exchange of C5Me5 in bis(pentamethylcyclopentadienyl)strontium with HF, in the gas", "ligands": {"C5Me5": "pentamethylcyclopentadienyl"}, "about": "Each species is calculated as one uncharged molecule in vacuum, in its lowest form found, whatever its form in a real solid, liquid or vapour. Molecules are chosen to fill series, and some have never been made.", "series": ["Exchange of C5Me5 in Sr(C5Me5)2 with a co-reactant, in the gas"], "method": {"program": "The DFT code, in Gaussian basis sets, with all electrons and scalar relativity (X2C).", "structures": "Shapes, conformers and spins were searched with the learned potential OrbMol-v2. The lowest few of each spin were then relaxed in PBE0-D3(BJ), which also gave the harmonic vibrations. That used x2c-TZVPPall on C and H, and the energies' basis on other atoms.", "energies": "Single points on those structures, each with a search for lower electronic states, in x2c-TZVPPall (quadruple zeta from K on) with added diffuse functions, and with no counterpoise correction. Open shells are unrestricted, and so is a singlet where that lowers it. Each species has the spin that is lowest in ωB97M-V, which is the main method. ωB97M(2) is a double hybrid.", "thermal_terms": "An ideal gas at 1 bar, of rigid rotors with PBE0-D3(BJ)'s unscaled harmonic vibrations. The entropy of modes under about 100 cm⁻¹ is damped by Grimme's formula. Only one conformer counts, so entropies and free energies of floppy molecules are rough. All the methods share these terms, and the spin–orbit shift.", "charges_and_bond_orders": "Intrinsic charges and spin populations come from the DFT code's own form of intrinsic atomic orbitals, and bond orders are Wiberg–Mayer indices in similar orbitals.", "spin_orbit_coupling": "Its shift is that of self-consistent two-component PBE0, in a triple-zeta basis with spin–orbit core potentials on heavy atoms. A light degenerate radical has its first-order lowering instead, and a free F, Cl or Br atom has its hydride's shift plus that lowering (an atom's from the DFT code's built-in PBE atom)."}, "check_against_measurements": "This reaction counts as unchecked, as the check had too few cases like it. On 30 measured exchange enthalpies (nearly all the mean, per ligand, of replacing all of a centre's halides, methyls or hydrides with HF or water), ωB97M-V is off by a mean of 5 kJ/mol (11%), and passes the marks that were set beforehand.", "check_of_the_search": "Of 139 random reactions that were searched again, with 2.5 times the effort and other random starts, 0 of 263 species and 2 of 32 saddles came out over 4 kJ/mol lower. The largest fall in a barrier was 41 kJ/mol (13%). The reaction enthalpies moved by a mean of 0.1 kJ/mol (0.04%). That leaves out 1 whose repeat hadn't ended.", "products_less_reactants": {"enthalpy_at_298_K_kJ_per_mol": {"ωB97M-V": -25.4, "PBE0-D3(BJ)": -19.5, "r²SCAN-D4": -31.4, "ωB97M(2)": -21.6}, "agreement": "The 4 values agree on its sign. They span 12 kJ/mol, or 47% of ωB97M-V's.", "its_parts_kJ_per_mol": {"ωB97M-V electronic energy": -28.3, "spin–orbit shift": 0.0, "PBE0-D3(BJ) zero-point energy": 9.1, "heating to 298 K": -6.2}, "PBE0-D3(BJ)_entropy_at_298_K_J_per_mol_K": 33, "ωB97M-V_Gibbs_energy_at_1_bar_kJ_per_mol": {"298 K": -35, "500 K": -44, "700 K": -53}, "D3(BJ)_dispersion's_part_of_PBE0's_value_kJ_per_mol": 22.1}, "barrier": {"path": "One step, in the reactant's spin, in which one molecule of the co-reactant binds to the centre, and passes a hydrogen to the leaving ligand's donor atom. No other mechanism was searched, and one may be faster. Any complex of the two reactants isn't calculated here. Where a Lewis acid meets a base such as NH3 or H2O, the barrier from their complex can be higher by 100 kJ/mol or more.", "search": "It's the lowest found in 24 tries with the learned potential OrbMol-v2, refined in PBE0-D3(BJ). Only the potential's own saddle, which lies close by, was followed downhill to both sides.", "check_against_measurements": "This kind of step is unchecked, as the check had no such case. A check on 9 measured activation energies (of β-hydride elimination from alkyls of B, Al and Ga, and of the decay of SiH4, Si2H6 and GeH4) missed its marks, as only 5 gave a saddle in PBE0. With ωB97M-V added for such saddles, 9 of the same cases give one, and ωB97M-V is off by a mean of 10 kJ/mol (6.3%), and most on Si2H6, whose saddle lies under its products. Its changes between like molecules are 83% off, and too few are clear for a verdict.", "notes": ["The saddle lies below the separate reactants, which first bind to each other.", "In enthalpy the saddle lies below the separate products, so parting those takes more than this barrier."], "from_the_separate_reactants_to_the_saddle_without_tunnelling": {"enthalpy_at_298_K_kJ_per_mol": {"ωB97M-V": -52.2, "PBE0-D3(BJ)": -56.3, "r²SCAN-D4": -70.7, "ωB97M(2)": -50.3}, "agreement": "The 4 values agree on its sign. They span 20 kJ/mol, or 39% of ωB97M-V's.", "its_parts_kJ_per_mol": {"ωB97M-V electronic energy": -46.3, "spin–orbit shift": 0.0, "PBE0-D3(BJ) zero-point energy": -0.9, "heating to 298 K": -5.0}, "PBE0-D3(BJ)_entropy_at_298_K_J_per_mol_K": -150, "ωB97M-V_Gibbs_energy_at_1_bar_kJ_per_mol": {"298 K": -7, "500 K": 24, "700 K": 55}, "D3(BJ)_dispersion's_part_of_PBE0's_value_kJ_per_mol": -7.2}, "saddle_in_PBE0-D3(BJ)": {"imaginary_wavenumber_cm⁻¹": 441, "breaking": [{"bond": "F–H", "length_Å": 1.102, "order": 0.44}, {"bond": "Sr–C", "length_Å": 2.962, "order": 0.02}], "forming": [{"bond": "C–H", "length_Å": 1.481, "order": 0.33}, {"bond": "Sr–F", "length_Å": 2.425, "order": 0.1}], "moving_hydrogen's_intrinsic_charge_e": 0.34, "centre's_intrinsic_charge_e": 1.91, "atoms_Å": "Sr 0.000 0.000 0.000; C 0.474 -3.230 2.772; C 0.207 -1.804 2.340; C 1.152 -0.737 2.582; C 2.626 -0.936 2.685; C 0.449 0.449 2.747; C 1.012 1.804 3.030; C -0.958 0.157 2.648; C -2.043 1.174 2.805; C -1.106 -1.205 2.425; C -2.379 -1.976 2.337; H 0.420 -3.327 3.861; H -0.251 -3.923 2.342; H 1.463 -3.567 2.459; H 3.174 0.002 2.585; H 2.900 -1.366 3.654; H 2.998 -1.624 1.922; H 0.908 2.063 4.088; H 0.504 2.590 2.467; H 2.075 1.862 2.790; H -2.150 1.481 3.850; H -1.845 2.086 2.235; H -3.011 0.788 2.482; H -2.345 -2.729 1.545; H -3.238 -1.331 2.147; H -2.581 -2.513 3.270; C -1.443 -0.012 -3.380; C -0.734 0.934 -2.464; C 0.667 1.127 -2.399; C 1.685 0.417 -3.233; C 0.925 2.150 -1.455; C 2.264 2.727 -1.123; C -0.318 2.595 -0.942; C -0.524 3.761 -0.032; C -1.343 1.838 -1.560; C -2.811 2.037 -1.361; H -0.871 -0.927 -3.552; H -1.623 0.435 -4.364; H -2.420 -0.307 -2.989; H 1.829 0.906 -4.202; H 1.398 -0.617 -3.444; H 2.664 0.389 -2.749; H 3.068 1.997 -1.252; H 2.312 3.085 -0.091; H 2.512 3.580 -1.763; H -1.395 3.636 0.616; H 0.341 3.938 0.611; H -0.687 4.686 -0.596; H -3.210 2.817 -2.020; H -3.381 1.129 -1.574; H -3.051 2.340 -0.338; F 0.485 -2.371 -0.162; H 0.376 -2.180 0.918"}}, "rates": {"method": "Transition-state theory for this one path, with no tunnelling or recrossing, for a free precursor molecule in 100 Pa of the co-reactant. It's capped where the step or its reverse would outrun the collisions of hard spheres 5 Å across. Where the two bind by over about 90 kJ/mol, most of the precursor can be held as their complex, and reacts more slowly than this. It's the forward rate alone, in the high-pressure limit, so a small molecule at a reactor's pressure can be far slower, and a surface far faster. The rates aren't checked against measurements, and an error of 10 kJ/mol changes one 8-fold at 300 °C. The methods share their entropies, whose error can be tenfold too, and isn't in the spread.", "200 °C": "In every method it's at the cap that the reactants' meeting sets, 10^6.9 per s, so the energies don't limit it.", "300 °C": {"log10_of_the_rate_per_s": {"ωB97M-V": 6.9, "PBE0-D3(BJ)": 6.9, "r²SCAN-D4": 6.9, "ωB97M(2)": 6.7}, "spread_across_methods_in_powers_of_ten": 0.2, "at the cap that the reactants' meeting sets": ["PBE0-D3(BJ)", "r²SCAN-D4"], "in_ωB97M-V": {"set_by": "the saddle", "ΔH_kJ_per_mol": -53, "log10_of_the_prefactor_of_exp(−ΔH/RT)_per_s": 2.0}}, "400 °C": {"log10_of_the_rate_per_s": {"ωB97M-V": 6.2, "PBE0-D3(BJ)": 6.5, "r²SCAN-D4": 6.9, "ωB97M(2)": 6.1}, "spread_across_methods_in_powers_of_ten": 0.8, "at the cap that the reactants' meeting sets": ["r²SCAN-D4"], "in_ωB97M-V": {"set_by": "the saddle", "ΔH_kJ_per_mol": -53, "log10_of_the_prefactor_of_exp(−ΔH/RT)_per_s": 2.1}}}, "species": [{"species": "Sr(C5Me5)2", "name": "bis(pentamethylcyclopentadienyl)strontium", "formula": "C20H30Sr", "spin": "singlet", "starts_relaxed": {"by the learned potential": 32, "by DFT, until clearly higher": 2}, "in_PBE0-D3(BJ)": {"bonds_to_the_centre": [{"ligand": "C5Me5", "count": 2, "binds": "by 5 of its 5 possible donor atoms", "distances_Å": {"Sr–C": [2.748, 2.748, 2.75, 2.752, 2.753]}, "sum_of_those_bonds'_orders": 0.31, "ligand's_intrinsic_charge_e": -0.96}], "angles_degrees": {"C5Me5–Sr–C5Me5": [149]}, "centre's_charge_e": {"intrinsic": 1.92, "Bader": 1.49}, "dipole_moment_D": 2.3, "highest_filled_level_eV": -5.14, "orbital_gap_eV": 4.13, "zero_point_energy_kJ_per_mol": 1156.8, "entropy_at_298_K_J_per_mol_K": 752, "strongest_harmonic_infrared_bands_[cm⁻¹,km/mol]": [[317, 160], [1473, 98], [3021, 590], [3073, 163], [3098, 143]], "atoms_Å": "Sr 0.000 0.000 0.000; C 1.469 -2.854 1.866; C 0.759 -1.565 2.132; C 1.376 -0.311 2.358; C 2.848 -0.048 2.375; C 0.359 0.630 2.650; C 0.568 2.057 3.041; C -0.886 -0.042 2.603; C -2.217 0.562 2.917; C -0.639 -1.399 2.283; C -1.665 -2.485 2.207; H 1.733 -3.373 2.794; H 0.859 -3.550 1.285; H 2.404 -2.704 1.319; H 3.079 0.989 2.124; H 3.284 -0.241 3.361; H 3.388 -0.682 1.667; H 0.665 2.169 4.127; H -0.265 2.694 2.733; H 1.476 2.473 2.600; H -2.446 0.511 3.987; H -2.265 1.618 2.638; H -3.034 0.050 2.400; H -1.373 -3.283 1.519; H -2.639 -2.110 1.880; H -1.828 -2.961 3.181; C 2.540 2.659 -0.549; C 1.388 2.016 -1.251; C 0.044 2.460 -1.227; C -0.475 3.648 -0.483; C -0.706 1.634 -2.099; C -2.154 1.799 -2.432; C 0.175 0.678 -2.662; C -0.180 -0.341 -3.698; C 1.469 0.915 -2.138; C 2.720 0.186 -2.514; H 2.229 3.155 0.373; H 3.018 3.422 -1.172; H 3.316 1.937 -0.285; H -0.431 4.559 -1.090; H 0.100 3.844 0.424; H -1.520 3.524 -0.185; H -2.725 2.207 -1.593; H -2.623 0.853 -2.718; H -2.304 2.485 -3.272; H 0.456 -1.228 -3.639; H -1.218 -0.675 -3.610; H -0.067 0.053 -4.714; H 3.231 0.661 -3.358; H 3.440 0.156 -1.692; H 2.521 -0.847 -2.812"}}, {"species": "HF", "name": "hydrogen fluoride", "formula": "HF", "smiles": "F", "spin": "singlet"}, {"species": "Sr(C5Me5)F", "name": "fluoro(pentamethylcyclopentadienyl)strontium", "formula": "C10H15FSr", "spin": "singlet", "starts_relaxed": {"by the learned potential": 24, "by DFT, until clearly higher": 1}, "in_PBE0-D3(BJ)": {"bonds_to_the_centre": [{"ligand": "C5Me5", "count": 1, "binds": "by 5 of its 5 possible donor atoms", "distances_Å": {"Sr–C": [2.758, 2.76, 2.76, 2.763, 2.763]}, "sum_of_those_bonds'_orders": 0.29, "ligand's_intrinsic_charge_e": -0.97}, {"ligand": "F", "count": 1, "distances_Å": {"Sr–F": 2.134}, "bond_order": 0.25, "relaxed_force_constant_N_per_m": 193, "ligand's_intrinsic_charge_e": -0.96}], "angles_degrees": {"C5Me5–Sr–F": [178]}, "centre's_charge_e": {"intrinsic": 1.93, "Bader": 1.61}, "dipole_moment_D": 2.16, "highest_filled_level_eV": -5.55, "orbital_gap_eV": 4.35, "zero_point_energy_kJ_per_mol": 581.2, "entropy_at_298_K_J_per_mol_K": 520, "strongest_harmonic_infrared_bands_[cm⁻¹,km/mol]": [[459, 214], [1474, 49], [3023, 284], [3076, 93], [3103, 121]], "atoms_Å": "Sr 0.000 0.000 0.000; C 0.958 -0.996 3.471; C -0.265 -0.729 2.652; C -0.941 0.511 2.547; C -0.555 1.781 3.236; C -2.102 0.312 1.761; C -3.155 1.335 1.475; C -2.144 -1.052 1.380; C -3.248 -1.717 0.621; C -1.008 -1.695 1.930; C -0.705 -3.158 1.854; H 1.603 -0.117 3.546; H 0.704 -1.284 4.496; H 1.561 -1.810 3.060; H -0.888 2.666 2.688; H -0.997 1.850 4.236; H 0.527 1.867 3.369; H -3.938 1.336 2.241; H -2.748 2.348 1.446; H -3.657 1.157 0.520; H -4.031 -2.092 1.289; H -3.738 -1.034 -0.078; H -2.895 -2.576 0.045; H -1.166 -3.711 2.679; H -1.078 -3.610 0.932; H 0.368 -3.361 1.906; F 1.082 0.413 -1.793"}}, {"species": "C5Me5H", "name": "pentamethylcyclopentadiene", "formula": "C10H16", "smiles": "CC1=C(C)C(C)C(C)=C1C", "spin": "singlet"}], "run_times": ["search over shapes, conformers and spins, with the learned potential OrbMol-v2, 4 runs (2 to 51 atoms): 10 to 327 s each on 4 vCPUs (AMD EPYC).", "PBE0-D3(BJ) relaxations and vibrations, in the DFT code (51 atoms): 697 s on 32 vCPUs (AMD EPYC).", "single points in four functionals, with PBE0's charges and bond orders, in the DFT code, 2 runs (51 to 53 atoms): 296 to 878 s each on 32 vCPUs (AMD EPYC, Intel Xeon).", "PBE0-D3(BJ) relaxations and vibrations, in the DFT code (2 atoms): 4 s on 4 vCPUs (AMD EPYC).", "single points in four functionals, with PBE0's charges and bond orders, in the DFT code (2 atoms): 9 s on 4 vCPUs (AMD EPYC).", "PBE0-D3(BJ) relaxations and vibrations, in the DFT code (27 atoms): 212 s on 16 vCPUs (AMD EPYC).", "single points in four functionals, with PBE0's charges and bond orders, in the DFT code (27 atoms): 177 s on 16 vCPUs (AMD EPYC).", "PBE0-D3(BJ) relaxations and vibrations, in the DFT code (26 atoms): 76 s on 8 vCPUs (AMD EPYC).", "single points in four functionals, with PBE0's charges and bond orders, in the DFT code (26 atoms): 93 s on 8 vCPUs (AMD EPYC).", "PBE0 single points without and with spin–orbit coupling, in the DFT code, 2 runs (51 to 53 atoms): 73 to 75 s each on 16 vCPUs (AMD EPYC).", "PBE0 single points without and with spin–orbit coupling, in the DFT code (2 atoms): 3 s on 4 vCPUs (AMD EPYC).", "PBE0 single points without and with spin–orbit coupling, in the DFT code, 2 runs (26 to 27 atoms): 14 to 26 s each on 8 vCPUs (AMD EPYC).", "search for the saddle point, with the learned potential OrbMol-v2 (53 atoms): 2,133 s on 4 vCPUs (AMD EPYC).", "PBE0-D3(BJ) saddle search and vibrations, in the DFT code (53 atoms): 585 s on 32 vCPUs (Intel Xeon)."]}